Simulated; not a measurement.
{"formula": "CuTeF6", "space_group": "Cc", "property": "altermagnetism and spin splitting", "method": {"name": "r²SCAN+U (U = 3 eV on Cu)", "program": "dft", "known_error": "Its classing of a given order agreed with a second analysis for all 137 antiferromagnets in our tests, and r²SCAN overstated the largest splitting by 40% in the one metal that we set against photoemission (Yang et al., arXiv:2405.12575)."}, "notes": ["These values belong to the calculated collinear order, which may well not be the real one, and another order would have others.", "The remaining notes are on the crystal's structure and ground state.", "In our tests on five chlorides and bromides, the gap in r²SCAN with a U was up to 1.5 eV too narrow. We have tested no fluoride, whose gap may be several eV too narrow.", "r²SCAN+U can choose the wrong magnetic order, or give one to a crystal that really has none.", "With a U, an order of the d orbitals can distort a crystal far more than it really does."], "caution": "Some of these results are doubtful; see the notes after them.", "structure": {"cell": {"a": 4.811, "b": 9.146, "c": 10.685, "beta": 102.46}, "sites": [["Cu", "4a", 0, 0.055, 0], ["Te", "4a", 0.1581, 0.276, 0.7473], ["F", "4a", 0.0524, 0.2451, 0.3165], ["F", "4a", 0.1515, 0.0783, 0.8473], ["F", "4a", 0.2182, 0.4357, 0.9072], ["F", "4a", 0.2283, 0.1443, 0.617], ["F", "4a", 0.2625, 0.1881, 0.0818], ["F", "4a", 0.2891, 0.4323, 0.6419]], "relaxed_in": "r²SCAN+U (U = 3 eV on Cu)", "starting_structure": "a calculated one from the Alexandria database"}, "values": {"is_altermagnet": true, "largest_spin_moment_within_a_sphere_μB": 0.77, "wave_type": "d", "mean_splitting_in_the_top_1_eV_of_filled_states_eV": 0.067, "mean_splitting_in_the_bottom_1_eV_of_empty_states_eV": 0.04, "largest_splitting_in_those_filled_states_eV": 0.277, "is_clearly_below_other_sorts_of_order": false, "best_other_order_less_best_altermagnet_meV_per_magnetic_atom": 0.0}, "ground_state": {"method": "r²SCAN+U", "program": "dft", "energy_above_hull_meV_per_atom": 65, "magnetic_order": "antiferromagnetic"}, "notes_on_the_results": {"notes": ["In the calculated order, spins are parallel out to 5.17 Å, and opposed in all of the Cu–Cu pairs at 5.44 Å and in all at 6.45 Å. The real crystal's pattern can be another.", "It is an altermagnet, of d-wave type. No translation or inversion takes one spin's atoms to the other's, but a glide reflection does. So the two spins' bands are split, with a sign that changes across two surfaces through Γ. Of the orders that were searched, the best that isn't an altermagnet lies within 0.5 meV per Cu of it, which is too close to rank. That compares the best order of each sort on the structure and k-points of the search's rougher runs, and so leaves out what each gains by relaxing. An order that alternates from cell to cell is no altermagnet. For each of the 5 distinct ways to double the cell, the one that is most like this order was also run, with no atom moved from this order's own relaxed structure. The lowest of those, which alternates across the (010) planes, lies within 0.5 meV per Cu of it, which is too close to rank. The energy that is given for the best other order counts the lowest of the doubled cells too.", "The splittings leave out spin–orbit coupling, and are between each band and the same band of the other spin at its k-point. A mean splitting is over a mesh of 1,009 k-points that is skewed to keep off the planes where symmetry allows no splitting. The largest splitting found in the top 1 eV of the filled states is 0.28 eV, between −0.40 and −0.12 eV from the valence top, at a point near k = (0.3, 0.41, −0.18). Bands are paired in order of energy, which understates a splitting where they cross. Here k is in the reciprocal axes of the conventional cell.", "Its class and wave type belong to the distorted crystal, and can be others in space group P-31c, with which the relaxation began.", "The remaining notes are on the crystal's structure and ground state.", "The crystal's relaxation moved far from the starting structure.", "The crystal's relaxation began in space group P-31c with 16 atoms in the primitive cell, and didn't keep that symmetry."]}, "run_times": {"this_property": ["r²SCAN+U single point with band energies, 2 runs (16 atoms, 180 k-points, bands at 252 k-points, spin-polarised): 91 s to 2.2 min each on 16 vCPUs (Intel Xeon).", "r²SCAN+U single point, 6 runs (spin-polarised): from 17 s to 62 s (both of those: 32 atoms, 48 k-points) on 16 vCPUs, summing to 4.9 min.", "Together these used 2.3 vCPU-hours."]}}